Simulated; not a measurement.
{"formula": "Ge3VCl9", "space_group": "Cc", "property": "magnetic ground state among collinear orders", "method": {"name": "r²SCAN+U+rVV10 (U = 1 eV on V)", "program": "dft", "known_error": "On oxides and halides with a U in our tests, it told rightly whether a magnet has a net moment or is an antiferromagnet in 158 of 184, missed measured ordered moments by 0.3 μB on average, and gave an order to 10 of 11 that really have none. Its competing phases and elements may have used any of our builds. Put on one zero, their energies agreed within 0.13 meV per atom in nine of ten, but about one magnetic run in fifty ended in another state."}, "notes": ["The moments are spins alone, and a site's is that within a sphere whose radius is about 0.4 of its atom's shortest bond.", "In our tests on five chlorides and bromides, the gap in r²SCAN with a U was up to 1.5 eV too narrow."], "caution": "Some of these results are doubtful; see the notes after them.", "values": {"magnetic_order": "ferromagnetic", "kind_of_order_is_decided_in_this_method": false, "net_moment_μB_per_formula_unit": 2.0, "magnetisation_T": 0.068, "site_moments_μB": {"V": 1.68}, "list_of_orders": [{"order": "spins opposed in none of the V–V pairs at 6.33 Å, none at 6.51 Å and all at 9.36 Å", "energy_meV_per_magnetic_atom": 0.0}, {"order": "parallel spins", "energy_meV_per_magnetic_atom": 0}, {"order": "spins opposed in half of the V–V pairs at 6.33 Å, half at 6.51 Å and half at 9.36 Å", "energy_meV_per_magnetic_atom": 0.7}, {"order": "spins opposed in none of the V–V pairs at 6.33 Å, all at 6.51 Å and half at 9.36 Å", "energy_meV_per_magnetic_atom": 0.9}, {"order": "spins opposed in all of the V–V pairs at 6.33 Å, none at 6.51 Å and half at 9.36 Å", "energy_meV_per_magnetic_atom": 1.1}]}, "structure": {"cell": {"a": 20.607, "b": 6.783, "c": 10.894, "beta": 115.48}, "sites": [["Ge", "4a", 0, 0.1101, 0], ["Ge", "4a", 0.2162, 0.0982, 0.2046], ["Ge", "4a", 0.2388, 0.3849, 0.9038], ["V", "4a", 0.412, 0.2376, 0.1559], ["Cl", "4a", 0.0125, 0.0525, 0.796], ["Cl", "4a", 0.1261, 0.1362, 0.6173], ["Cl", "4a", 0.161, 0.3452, 0.0117], ["Cl", "4a", 0.1615, 0.2625, 0.3212], ["Cl", "4a", 0.3022, 0.0654, 0.0118], ["Cl", "4a", 0.3318, 0.4629, 0.5956], ["Cl", "4a", 0.3887, 0.2099, 0.35], ["Cl", "4a", 0.4305, 0.3118, 0.9569], ["Cl", "4a", 0.4798, -0.0335, 0.2041]], "relaxed_in": "r²SCAN+U+rVV10 (U = 1 eV on V)", "starting_structure": "a calculated one from the Alexandria database"}, "ground_state": {"method": "r²SCAN+U+rVV10", "program": "dft", "energy_above_hull_meV_per_atom": 71}, "notes_on_the_results": {"notes": ["By their coarse meshes of k-points, the list's energies can be several meV off.", "The magnetic order is undecided, since the lowest states are too close to rank with confidence. One of them has opposed spins and no net moment, and the values are for another.", "This is the lowest state found from 15 collinear starts. The list's distances and energies, per V, are from rougher runs with fewer k-points, on the structure relaxed from parallel spins. With the full k-points, and relaxed only where that promised a gain, the best other state lies within 0.1 meV per V of it. In the rougher runs, an opposed order at +1.3 meV per V has a gap in r²SCAN+U+rVV10 that is 0.18 eV wider than parallel spins'. The list leaves out further states, from +1.0 up.", "The electrons with a U may settle in several states, and this is the lowest that a search found in this cell."]}}